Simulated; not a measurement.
{"series": "Ions by the loss of O from COClₙ, in the gas", "what_changes": "the number of Cl ligands, n", "about": "These values are gathered from the members' own records, and the series may have further members that aren't given here. A pair of members is compared in the methods that have both. The methods disagree on it if two put it in opposite orders, each by more than any stated margin, and it's otherwise too close to tell if one is within that margin. Signs are counted likewise. A percentage is null where the mean size is within the margin. Agreement between methods doesn't show that they're right.", "quantities": [{"quantity": "the threshold at 0 K of dissociative attachment, with the electron on what is lost, in eV", "methods_and_checks": ["A threshold is the least energy that an electron has to bring for the parts at rest, with no barrier or resonance calculated, and a negative one means that the step gives out energy. Single points in PySCF, in a triple-zeta basis with diffuse functions (quadruple zeta for CCSD(T)), on ωB97X-D3(BJ) structures, with a shared spin–orbit shift and, unless the value is vertical, zero-point energy. A member may never have been made. Each ion has the lowest form that any start reached. Other isomers weren't searched for, and may lie lower. Thresholds of attachment aren't checked against measurements."], "members": [{"member": "e⁻ + CO → C + O⁻", "ωB97M-V": 9.66, "PBE0-D3(BJ)": 9.56, "r²SCAN-D4": 9.43, "B2GP-PLYP-D3(BJ)": 9.56, "CCSD(T)": 9.61}, {"member": "e⁻ + ClCO → CCl + O⁻", "ωB97M-V": 5.77, "PBE0-D3(BJ)": 5.92, "r²SCAN-D4": 5.91, "B2GP-PLYP-D3(BJ)": 5.85, "CCSD(T)": 5.75}, {"member": "e⁻ + COCl2 → CCl2 + O⁻", "ωB97M-V": 5.71, "PBE0-D3(BJ)": 5.88, "r²SCAN-D4": 5.83, "B2GP-PLYP-D3(BJ)": 5.81, "CCSD(T)": 5.7}], "agreement": {"margin": 0.05, "all methods": {"on_each_member's_sign": {"agree": 3, "disagree": 0}, "on_each_pair's_order": {"agree": 2, "disagree": 0, "too_close_to_tell": 1}}, "PBE0-D3(BJ) against ωB97M-V": {"on_each_member's_sign": {"agree": 3, "disagree": 0}, "on_each_pair's_order": {"agree": 2, "disagree": 0, "too_close_to_tell": 1}, "mean_difference": 0.0733, "mean_absolute_difference_as_percent_of_the_mean_size": 2.0, "mean_absolute_difference_in_changes_between_members_as_percent_of_their_mean_size": 6.8}, "r²SCAN-D4 against ωB97M-V": {"on_each_member's_sign": {"agree": 3, "disagree": 0}, "on_each_pair's_order": {"agree": 3, "disagree": 0}, "mean_difference": 0.01, "mean_absolute_difference_as_percent_of_the_mean_size": 2.3, "mean_absolute_difference_in_changes_between_members_as_percent_of_their_mean_size": 9.4}, "B2GP-PLYP-D3(BJ) against ωB97M-V": {"on_each_member's_sign": {"agree": 3, "disagree": 0}, "on_each_pair's_order": {"agree": 2, "disagree": 0, "too_close_to_tell": 1}, "mean_difference": 0.0267, "mean_absolute_difference_as_percent_of_the_mean_size": 1.3, "mean_absolute_difference_in_changes_between_members_as_percent_of_their_mean_size": 5.1}, "CCSD(T) against ωB97M-V": {"on_each_member's_sign": {"agree": 3, "disagree": 0}, "on_each_pair's_order": {"agree": 2, "disagree": 0, "too_close_to_tell": 1}, "mean_difference": -0.0267, "mean_absolute_difference_as_percent_of_the_mean_size": 0.4, "mean_absolute_difference_in_changes_between_members_as_percent_of_their_mean_size": 1.0}}}, {"quantity": "the threshold at 0 K of dissociative ionisation, in eV", "methods_and_checks": ["A threshold is the least energy that an electron has to bring for the parts at rest, with no barrier or resonance calculated, and a negative one means that the step gives out energy. Single points in PySCF, in a triple-zeta basis with diffuse functions (quadruple zeta for CCSD(T)), on ωB97X-D3(BJ) structures, with a shared spin–orbit shift and, unless the value is vertical, zero-point energy. A member may never have been made. Each ion has the lowest form that any start reached. Other isomers weren't searched for, and may lie lower. The check that follows covers only the members that are marked as within it. On 16 measured thresholds of dissociative ionisation (of halomethanes, three hydrides and three carbonyls), ωB97M-V is off by a mean of 0.25 eV (2.1%), which passes the limit of 3% that was set beforehand, as do its trends."], "members": [{"member": "e⁻ + CO → C⁺ + O + 2 e⁻", "ωB97M-V": 22.43, "PBE0-D3(BJ)": 22.43, "r²SCAN-D4": 22.58, "B2GP-PLYP-D3(BJ)": 22.26, "CCSD(T)": 22.2}, {"member": "e⁻ + ClCO → CCl⁺ + O + 2 e⁻", "ωB97M-V": 16.03, "PBE0-D3(BJ)": 16.36, "r²SCAN-D4": 16.5, "B2GP-PLYP-D3(BJ)": 16.11, "CCSD(T)": 15.93}, {"member": "e⁻ + COCl2 → CCl2⁺ + O + 2 e⁻", "ωB97M-V": 16.34, "PBE0-D3(BJ)": 16.21, "r²SCAN-D4": 16.22, "B2GP-PLYP-D3(BJ)": 16.21, "CCSD(T)": 16.33}], "agreement": {"margin": 0.05, "all methods": {"on_each_member's_sign": {"agree": 3, "disagree": 0}, "on_each_pair's_order": {"agree": 2, "disagree": 1}}, "PBE0-D3(BJ) against ωB97M-V": {"on_each_member's_sign": {"agree": 3, "disagree": 0}, "on_each_pair's_order": {"agree": 2, "disagree": 1}, "mean_difference": 0.0667, "mean_absolute_difference_as_percent_of_the_mean_size": 0.8, "mean_absolute_difference_in_changes_between_members_as_percent_of_their_mean_size": 7.2}, "r²SCAN-D4 against ωB97M-V": {"on_each_member's_sign": {"agree": 3, "disagree": 0}, "on_each_pair's_order": {"agree": 2, "disagree": 1}, "mean_difference": 0.167, "mean_absolute_difference_as_percent_of_the_mean_size": 1.4, "mean_absolute_difference_in_changes_between_members_as_percent_of_their_mean_size": 9.2}, "B2GP-PLYP-D3(BJ) against ωB97M-V": {"on_each_member's_sign": {"agree": 3, "disagree": 0}, "on_each_pair's_order": {"agree": 3, "disagree": 0}, "mean_difference": -0.0733, "mean_absolute_difference_as_percent_of_the_mean_size": 0.7, "mean_absolute_difference_in_changes_between_members_as_percent_of_their_mean_size": 3.9}, "CCSD(T) against ωB97M-V": {"on_each_member's_sign": {"agree": 3, "disagree": 0}, "on_each_pair's_order": {"agree": 3, "disagree": 0}, "mean_difference": -0.113, "mean_absolute_difference_as_percent_of_the_mean_size": 0.6, "mean_absolute_difference_in_changes_between_members_as_percent_of_their_mean_size": 3.4}}}, {"quantity": "the threshold at 0 K of dissociative attachment, with the electron on what remains, in eV", "methods_and_checks": ["A threshold is the least energy that an electron has to bring for the parts at rest, with no barrier or resonance calculated, and a negative one means that the step gives out energy. Single points in PySCF, in a triple-zeta basis with diffuse functions (quadruple zeta for CCSD(T)), on ωB97X-D3(BJ) structures, with a shared spin–orbit shift and, unless the value is vertical, zero-point energy. A member may never have been made. Each ion has the lowest form that any start reached. Other isomers weren't searched for, and may lie lower. Thresholds of attachment aren't checked against measurements."], "members": [{"member": "e⁻ + CO → C⁻ + O", "ωB97M-V": 9.8, "PBE0-D3(BJ)": 9.51, "r²SCAN-D4": 9.43, "B2GP-PLYP-D3(BJ)": 9.76, "CCSD(T)": 9.76}, {"member": "e⁻ + ClCO → CCl⁻ + O", "ωB97M-V": 6.08, "PBE0-D3(BJ)": 6.02, "r²SCAN-D4": 6.04, "B2GP-PLYP-D3(BJ)": 6.04, "CCSD(T)": 5.98}, {"member": "e⁻ + COCl2 → CCl2⁻ + O", "ωB97M-V": 5.65, "PBE0-D3(BJ)": 5.56, "r²SCAN-D4": 5.54, "B2GP-PLYP-D3(BJ)": 5.56, "CCSD(T)": 5.53}], "agreement": {"margin": 0.05, "all methods": {"on_each_member's_sign": {"agree": 3, "disagree": 0}, "on_each_pair's_order": {"agree": 3, "disagree": 0}}, "PBE0-D3(BJ) against ωB97M-V": {"on_each_member's_sign": {"agree": 3, "disagree": 0}, "on_each_pair's_order": {"agree": 3, "disagree": 0}, "mean_difference": -0.147, "mean_absolute_difference_as_percent_of_the_mean_size": 2.0, "mean_absolute_difference_in_changes_between_members_as_percent_of_their_mean_size": 5.5}, "r²SCAN-D4 against ωB97M-V": {"on_each_member's_sign": {"agree": 3, "disagree": 0}, "on_each_pair's_order": {"agree": 3, "disagree": 0}, "mean_difference": -0.173, "mean_absolute_difference_as_percent_of_the_mean_size": 2.4, "mean_absolute_difference_in_changes_between_members_as_percent_of_their_mean_size": 8.0}, "B2GP-PLYP-D3(BJ) against ωB97M-V": {"on_each_member's_sign": {"agree": 3, "disagree": 0}, "on_each_pair's_order": {"agree": 3, "disagree": 0}, "mean_difference": -0.0567, "mean_absolute_difference_as_percent_of_the_mean_size": 0.8, "mean_absolute_difference_in_changes_between_members_as_percent_of_their_mean_size": 1.2}, "CCSD(T) against ωB97M-V": {"on_each_member's_sign": {"agree": 3, "disagree": 0}, "on_each_pair's_order": {"agree": 3, "disagree": 0}, "mean_difference": -0.0867, "mean_absolute_difference_as_percent_of_the_mean_size": 1.2, "mean_absolute_difference_in_changes_between_members_as_percent_of_their_mean_size": 1.9}}}]}